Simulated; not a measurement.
{"title": "Selective deposition: binding and first reactions of Si₂H₆ [disilane] on Si(100)-(2×1), with one H on each dimer atom", "notation": "A star marks what is bound to the surface. SiH₃ is silyl.", "series": [{"series": "Selective deposition: Si₂H₆ [disilane] on each surface", "what_changes": "the surface"}, {"series": "Selective deposition: each precursor on Si(100)-(2×1), with one H on each dimer atom", "what_changes": "the precursor"}], "method": {"slab": "The slab was cut from the bulk crystal, with 7 atomic layers and an H-capped back. The lowest 2 layers and their H are held. For this record DFT relaxed all but the 32 held atoms of the slab's 80 (Si₅₆H₂₄), in a periodic cell of 10.87 by 10.87 Å at 90° (1.18 nm²) that is 30 Å high.", "dft": "Plane-wave PAW DFT, with a cutoff of 510 eV (around which the plane waves fade out), a 2×2 mesh of k-points shifted from Γ by 0.5 and 0.5 of a step, Gaussian smearing of 0.01 eV and a dipole correction. Each gas is one molecule in a box, at the same cutoff. Structures were converged on r²SCAN+rVV10's own forces, to 0.03 eV/Å unless a doubt says otherwise, by our optimiser, in which a learned potential only chooses the next point. Each energy is then a single point with a search for lower electronic states, magnetic ones included. The values in HSE06-D3(BJ), optB88-vdW, rev-vdW-DF2 and ωB97M-V are such single points on r²SCAN+rVV10's structures, and not those methods' own minima or saddles.", "search_for_poses": "Poses of the whole molecule were proposed by the learned potential PET-MAD-S 1.6.0 and another learned potential, from 240 starts and by brief heating. DFT relaxed 6 of the lowest. The bound state is the lowest that stayed whole, of those and of the reactions' own starts, and a lower one may exist.", "search_for_reactions": "The sorts of reaction were chosen by rule, from the molecule's groups and the face's sites. Each was searched with the potential PET-MAD (PET-MAD-S 1.6, learned from r²SCAN without spin), with D3(BJ) added, from many docked starts at a few sites of each kind and from the lowest poses, by climbing from half-made bonds and by driving them. A second search with a learned potential proposed further paths. DFT followed the likeliest paths of the likeliest sorts, going by their tops and by how firmly their products are held. A product is its own path's, and a lower one may lie at another site. A saddle has a negative curvature in DFT, and was followed down on both sides. No barrier was searched for between the gas, the bound state and a path's own start. A lower path, or another reaction altogether, may exist.", "warnings": "The optimiser's points go through the program's interface for dynamics, which can warn of a trajectory's energy whenever the search jumps to an unrelated structure. A real change of electronic state at a given structure shows against its single point, and is then listed as a doubt.", "states": "All of these are r²SCAN+rVV10's, unless a key names another method. An atom's number is its place in the cell, and a bonded neighbour is any atom within about 1.3 times the sum of the covalent radii, which at a saddle can be a mere contact. Energies count from the surface before the step, with any arriving gas far away. An imaginary wavenumber is from DFT's curvature along a direction that the optimiser's model gave, so its size is a lower limit. Bader's charges are left out where their basins were doubtful, and on a slab with covalent bonds between like atoms, where their signs can mislead. Löwdin's are on another scale, and are too positive by the electrons that their orbitals miss, as their mean shows. A slab's gap and edges are those of the whole thin slab at its k-points, surface states and underside included, so they aren't the material's own. Those points omit Γ, so they can overstate even the slab's gap, and serve only to compare states. Where a molecule has no bound empty level, its LUMO is a state of its box. The dipole is the whole cell's, and is positive where its positive end is on top. Lists of vibrations hold the other atoms still, and so can give a smaller imaginary one. Positions are those of the molecule and the atoms that hold it, with the vacuum along +z."}, "known_errors": ["This method's transition states missed our check against measurements: r²SCAN+rVV10 put 18 of 19, mostly of small molecules on silicon and metals, lower against the gas than experiments do, and was off by 0.38 eV on average (76% of their mean size, or 3.7 decades in a rate at 250 °C), and rev-vdW-DF2 by 0.30 eV (59%). A second check judged r²SCAN+rVV10's mean errors by pass marks that we fixed beforehand. Its measurements are mostly of small molecules, and its desorptions mostly of weakly bound ones, near 200 K. The 55 free-energy barriers to desorption from metals were 22% off, mostly too high, which passes, but is no better than guessing one value for all (rev-vdW-DF2 was 30% off, mostly too low, and misses). Without Au and Ag r²SCAN+rVV10's error is 32%, which would miss. The 31 on bare oxides and graphite were 18% off, which passes (rev-vdW-DF2 was 29% off, and misses). The 20 prefactors of desorption were 1.5 decades off, mostly too high, which only just passes, but is no better than guessing one value for all. The 16 free-energy barriers to a first reaction on metals were 26% off, mostly too low, which misses (rev-vdW-DF2 was 26% off, mostly too low, and misses). The 14 free-energy barriers to a layer's decomposition on metals were 51% off, mostly too high, which misses, and is no better than guessing one value for all (rev-vdW-DF2 was 50% off, and misses). The worst was four times too high, in a perfect layer that left its fragments no free site, and 3 more layers gave no value. The 10 chances that a precursor reacts at a collision were 4.2 decades off, too high in 8, which misses, and is no better than guessing one value for all (rev-vdW-DF2 was 4.0 decades off, too high in 8, and misses). About half of those references are our estimates from the dose that saturates a face, whereas the calculation is for its best site. The 12 chances that H₂ or CH₄ reacts at a collision with a metal were 1.6 decades off, too high in 12, which passes (rev-vdW-DF2 was 1.0 decades off, too high in 10, and passes). The 43 full layers' densities were 27% off, which misses. On metals the outcome was right for 42 of 43 molecules that react on heating, and 18 of 27 that leave whole, which misses. Another 5 of its slowest cases hadn't ended. No rate was checked for a precursor of Mo, Ru or Hf, on a native oxide, or for any precursor on a layer.", "In r²SCAN+rVV10, 39 bound states moved by 0.02 eV on average (1% of the binding), and by 0.2 eV at most. The tops of 34 fastest reactions moved by 0.11 eV (11% of the barrier): four were lower by 0.1 to 0.5 eV, and three were higher, the worst by 0.8 and 1.2 eV. Once a slower reaction's top fell by 0.5 eV, which made it the fastest. Both searches share their potentials and their rules for sites, so they can miss the same path.", "Outside the rates, energies are electronic ones, extrapolated to no smearing, with no zero-point, thermal or entropy terms and no spin–orbit coupling. They hold for this slab and coverage, and the slab's size wasn't varied for this case.", "The face is one ideal slab, without steps, defects or impurities other than any that its description names, and it carries one such molecule in each cell.", "These are calculated steps on ideal slabs, and no forecast of whether or where a film grows, even where the methods agree. A rule that we built on such steps called 22 of 50 published cases of selective deposition rightly (44%), where always saying “no selectivity” gets 25.", "Our H-terminated Si(100) is taken to keep all its H, but a dimer's loss of H₂ costs only 2.2 eV on average in r²SCAN+rVV10. So a hot face has some bare dimers, whose reactions are left out, and can outweigh those that are given."], "doubts": ["This is the flat monohydride, whereas a wafer that was last cleaned in HF is rougher and richer in H."], "binding": {"value": {"quantity": "adsorption energy, which is negative where it binds. With its sign turned it's the barrier to desorption, if none lies in the way of adsorption", "eV": {"r²SCAN+rVV10": -0.34, "HSE06-D3(BJ)": -0.53, "optB88-vdW": -0.46, "rev-vdW-DF2": -0.36, "ωB97M-V": -0.5}, "agreement": "The slab's 5 methods with dispersion agree on the sign, and span 0.19 eV, or 56% of r²SCAN+rVV10's value."}, "relaxed_poses_above_the_lowest_in_r²SCAN+rVV10_eV": "0.00, 0.00, 0.00, 0.06, 0.06, 0.06. These are the relaxations' own energies, before any search for a lower magnetic state.", "held_by": "no bond or hydrogen bond, going by distances", "shortest_distances_Å": {"its Si to the face's H": 2.81}, "states": {"the surface alone": {"bonded_neighbours_Å": {"H73": "Si49 1.49"}, "loewdin_charges_e": {"H73": -0.04, "mean of all atoms": 0.04}, "gap_eV": {"r²SCAN+rVV10": 1.69, "HSE06-D3(BJ)": 2.12}, "band_edges_from_the_vacuum_eV": {"r²SCAN+rVV10": {"highest_filled": -5.24, "lowest_empty": -3.56}, "HSE06-D3(BJ)": {"highest_filled": -5.49, "lowest_empty": -3.37}}, "dipole_e_Å": 0.04}, "the free molecule": {"bonded_neighbours_Å": {"Si81": "H82 1.48, H83 1.48, H84 1.48, Si85 2.33", "Si85": "H86 1.48, H88 1.48, H87 1.48, Si81 2.33"}, "loewdin_charges_e": {"Si81": 0.4, "Si85": 0.4, "mean of all atoms": 0.05}, "homo_lumo_gap_eV": {"r²SCAN+rVV10": 7.19, "HSE06-D3(BJ)": 7.47}}, "the bound molecule": {"bonded_neighbours_Å": {"H73": "Si49 1.49", "Si81": "H83 1.49, H84 1.49, H82 1.49, Si85 2.35", "Si85": "H87 1.49, H86 1.49, H88 1.49, Si81 2.35"}, "loewdin_charges_e": {"H73": -0.07, "Si81": 0.37, "Si85": 0.37, "mean of all atoms": 0.04}, "gap_eV": {"r²SCAN+rVV10": 1.68, "HSE06-D3(BJ)": 2.11}, "dipole_e_Å": 0.02}}, "vibrations": {"method": "r²SCAN+rVV10, harmonic, with imaginary wavenumbers written as negative", "moving_atoms": "H6Si2", "zero_point_energy_less_the_reactants_eV": 0.04, "wavenumbers_per_cm": [2214, 2209, 2207, 2200, 2191, 2182, 943, 938, 936, 930, 908, 826, 608, 601, 447, 440, 422, 234, 218, 79, 76, 60, 55, 39]}, "positions_Å": "Si49 3.25 4.90 14.93; H73 2.92 5.24 16.35; Si81 2.19 7.63 17.64; H82 2.56 8.00 16.25; H83 1.71 8.85 18.33; H84 3.42 7.15 18.33; Si85 0.53 5.96 17.65; H86 -0.69 6.45 18.34; H87 1.01 4.74 18.33; H88 0.16 5.59 16.25"}, "reactions": [{"sort": "a swap of its SiH₃ for the hydrogen of the face's Si–H", "equation": "Si–H* + Si₂H₆ → Si–SiH₃* + SiH₄", "reacting_bonds": {"where_the_path's_search_began": "at a SiH bonded to three Si", "bonds_to_form": ["Si55–Si85", "Si81–H79"], "bonds_to_break": ["Si55–H79"], "bonds_free_to_break_or_stay": ["Si81–Si85"]}, "outcome": "One saddle was found on the path.", "clusters": "A value “on a cluster” is the slab's in ωB97M-V, plus the named method's less ωB97M-V's on H16Si6, which is cut from each structure around the reacting atoms, with H on its 8 cut bonds. A gas is its own cluster. Those runs are the DFT code's, all-electron and scalar-relativistic, with the functionals in x2c-TZVPPall with added diffuse functions, and with no counterpoise correction. CCSD(T) is on restricted Hartree–Fock orbitals, with a frozen core and frozen natural orbitals, in x2c-TZVPPall, and MP2 adds the step to x2c-QZVPPall with diffuse functions, without extrapolating. Whatever the cluster leaves out, such as most of a molecule's binding by dispersion, stays the hybrid's. As a test of the cut, the change from r²SCAN+rVV10 to ωB97M-V in the barrier differs by 0.07 eV between cluster and slab, or 3% of that value.", "values": [{"quantity": "barrier, from the bound molecule to the highest saddle", "eV": {"r²SCAN+rVV10": 2.17, "HSE06-D3(BJ)": 2.24, "optB88-vdW": 2.27, "rev-vdW-DF2": 2.13, "ωB97M-V": 2.63}, "agreement": "The slab's 5 methods with dispersion span 0.50 eV, or 23% of r²SCAN+rVV10's value."}, {"quantity": "energy of the highest saddle, from the reactants apart", "eV": {"r²SCAN+rVV10": 1.83, "CCSD(T) on a cluster": 2.19, "HSE06-D3(BJ)": 1.7, "optB88-vdW": 1.81, "rev-vdW-DF2": 1.78, "ωB97M-V": 2.14}, "agreement": "The slab's 5 methods with dispersion agree on the sign, and span 0.44 eV, or 24% of r²SCAN+rVV10's value."}, {"quantity": "reaction energy with all the products on the surface, from the reactants apart", "eV": {"r²SCAN+rVV10": -0.45, "CCSD(T) on a cluster": -0.55, "HSE06-D3(BJ)": -0.62, "optB88-vdW": -0.57, "rev-vdW-DF2": -0.47, "ωB97M-V": -0.55}, "agreement": "The slab's 5 methods with dispersion agree on the sign, and span 0.17 eV, or 38% of r²SCAN+rVV10's value."}, {"quantity": "reaction energy with the by-product in the gas, from the reactants apart", "eV": {"r²SCAN+rVV10": -0.29, "CCSD(T) on a cluster": -0.34, "HSE06-D3(BJ)": -0.39, "optB88-vdW": -0.36, "rev-vdW-DF2": -0.32, "ωB97M-V": -0.33}, "agreement": "The slab's 5 methods with dispersion agree on the sign, and span 0.10 eV, or 34% of r²SCAN+rVV10's value."}, {"quantity": "desorption energy of the by-product, which includes the surface's relaxation afterwards, with no barrier searched for", "eV": {"r²SCAN+rVV10": 0.16, "CCSD(T) on a cluster": 0.21, "HSE06-D3(BJ)": 0.23, "optB88-vdW": 0.21, "rev-vdW-DF2": 0.15, "ωB97M-V": 0.22}, "agreement": "The slab's 5 methods with dispersion agree on the sign, and span 0.08 eV, or 50% of r²SCAN+rVV10's value."}], "states": [{"state": "the path's start", "is": "a minimum", "energy_eV": -0.34, "lengths_Å": {"Si55–Si85": 3.99, "Si81–H79": 2.83, "Si55–H79": 1.49, "Si81–Si85": 2.35}, "bonded_neighbours_Å": {"Si55": "H79 1.49, Si42 2.36, Si47 2.36, Si54 2.40", "H79": "Si55 1.49", "Si81": "H83 1.49, H82 1.49, H84 1.49, Si85 2.35", "Si85": "H87 1.49, H86 1.49, H88 1.49, Si81 2.35"}, "loewdin_charges_e": {"Si55": 0.16, "H79": -0.07, "Si81": 0.37, "Si85": 0.37, "mean of all atoms": 0.04}, "gap_eV": {"r²SCAN+rVV10": 1.68, "HSE06-D3(BJ)": 2.11}, "dipole_e_Å": 0.02}, {"state": "the saddle", "is": "a saddle", "energy_eV": 1.83, "lengths_Å": {"Si55–Si85": 2.46, "Si81–H79": 1.84, "Si55–H79": 1.85, "Si81–Si85": 2.48}, "angles_deg": {"H79–Si55–Si85": 47, "Si81–Si85–Si55": 96, "Si55–H79–Si81": 168, "Si85–Si81–H79": 47}, "imaginary_wavenumber_per_cm": 726, "bonded_neighbours_Å": {"Si55": "H79 1.85, Si42 2.35, Si47 2.38, Si54 2.41, Si85 2.46", "H79": "Si85 1.81, Si81 1.84, Si55 1.85", "Si81": "H84 1.48, H82 1.48, H83 1.49, H79 1.84, Si85 2.48", "Si85": "H88 1.50, H87 1.51, H86 1.51, H79 1.81, Si55 2.46, Si81 2.48"}, "loewdin_charges_e": {"Si55": 0.09, "H79": -0.04, "Si81": 0.47, "Si85": 0.37, "mean of all atoms": 0.04}, "gap_eV": {"r²SCAN+rVV10": 1.69, "HSE06-D3(BJ)": 2.12}, "dipole_e_Å": 0.01}, {"state": "the path's end", "is": "a minimum", "energy_eV": -0.45, "lengths_Å": {"Si55–Si85": 2.34, "Si81–H79": 1.48, "Si55–H79": 3.31, "Si81–Si85": 4.06}, "bonded_neighbours_Å": {"Si55": "Si85 2.34, Si47 2.36, Si42 2.36, Si54 2.41", "H79": "Si81 1.48", "Si81": "H82 1.48, H84 1.48, H83 1.48, H79 1.48", "Si85": "H86 1.49, H88 1.49, H87 1.49, Si55 2.34"}, "loewdin_charges_e": {"Si55": 0.0, "H79": -0.12, "Si81": 0.55, "Si85": 0.4, "mean of all atoms": 0.04}, "gap_eV": {"r²SCAN+rVV10": 1.69, "HSE06-D3(BJ)": 2.12}, "dipole_e_Å": 0.06}, {"state": "the surface after the step", "is": "a minimum", "lengths_Å": {"Si55–Si85": 2.34}, "bonded_neighbours_Å": {"Si55": "Si85 2.34, Si47 2.36, Si42 2.36, Si54 2.41", "Si85": "H88 1.49, H86 1.49, H87 1.49, Si55 2.34"}, "loewdin_charges_e": {"Si55": 0.0, "Si85": 0.41, "mean of all atoms": 0.04}, "gap_eV": {"r²SCAN+rVV10": 1.69, "HSE06-D3(BJ)": 2.12}, "band_edges_from_the_vacuum_eV": {"r²SCAN+rVV10": {"highest_filled": -5.26, "lowest_empty": -3.56}, "HSE06-D3(BJ)": {"highest_filled": -5.51, "lowest_empty": -3.38}}, "dipole_e_Å": 0.03}, {"state": "the leaving gas", "is": "a molecule of SiH₄", "lengths_Å": {"Si81–H79": 1.48}, "bonded_neighbours_Å": {"H79": "Si81 1.48", "Si81": "H84 1.48, H79 1.48, H83 1.48, H82 1.48"}, "loewdin_charges_e": {"H79": -0.08, "Si81": 0.56, "mean of all atoms": 0.05}, "homo_lumo_gap_eV": {"r²SCAN+rVV10": 8.81, "HSE06-D3(BJ)": 9.02}}], "vibrations_at_its_top": {"method": "r²SCAN+rVV10, harmonic, with imaginary wavenumbers written as negative", "moving_atoms": "H7Si3", "zero_point_energy_less_the_reactants_eV": -0.03, "wavenumbers_per_cm": [2234, 2212, 2158, 2086, 2069, 1992, 1287, 1238, 1027, 947, 943, 901, 876, 822, 644, 579, 495, 462, 402, 348, 335, 307, 299, 181, 158, 118, 63, 53, 29, -732]}, "positions_Å": {"the saddle": "Si42 6.86 9.44 13.72; Si47 9.59 12.14 13.70; Si54 10.38 8.67 14.95; Si55 8.65 10.34 14.95; H79 8.12 9.89 16.66; Si81 7.78 9.76 18.47; H82 8.96 8.87 18.64; H83 7.66 10.56 19.73; H84 6.52 8.99 18.32; Si85 8.15 11.69 16.94; H86 9.58 11.33 17.29; H87 8.21 13.18 17.13; H88 6.71 11.52 16.55", "the surface after the step": "Si42 6.87 9.43 13.72; Si47 9.59 12.15 13.72; Si54 10.36 8.66 14.94; Si55 8.66 10.37 14.95; Si85 8.11 10.94 17.15; H86 9.31 11.50 17.84; H87 7.03 11.95 17.17; H88 7.66 9.73 17.89"}}, {"sort": "exchange of its SiH₃ with the face's Si–H", "equation": "Si–H* + Si₂H₆ → Si–SiH₃* + SiH₄", "reacting_bonds": {"where_the_path's_search_began": "at a SiH bonded to three Si, with that group's own hydrogen", "bonds_to_form": ["H73–Si85", "Si81–Si49"], "bonds_to_break": ["Si49–H73", "Si81–Si85"]}, "outcome": "One saddle was found on the path.", "clusters": "A value “on a cluster” is the slab's in ωB97M-V, plus the named method's less ωB97M-V's on H16Si6, which is cut from each structure around the reacting atoms, with H on its 8 cut bonds. A gas is its own cluster. Those runs are the DFT code's, all-electron and scalar-relativistic, with the functionals in x2c-TZVPPall with added diffuse functions, and with no counterpoise correction. CCSD(T) is on restricted Hartree–Fock orbitals, with a frozen core and frozen natural orbitals, in x2c-TZVPPall, and MP2 adds the step to x2c-QZVPPall with diffuse functions, without extrapolating. Whatever the cluster leaves out, such as most of a molecule's binding by dispersion, stays the hybrid's. As a test of the cut, the change from r²SCAN+rVV10 to ωB97M-V in the barrier differs by 0.07 eV between cluster and slab, or 3% of that value.", "values": [{"quantity": "barrier, from the bound molecule to the highest saddle", "eV": {"r²SCAN+rVV10": 2.17, "HSE06-D3(BJ)": 2.23, "optB88-vdW": 2.27, "rev-vdW-DF2": 2.13, "ωB97M-V": 2.63}, "agreement": "The slab's 5 methods with dispersion span 0.50 eV, or 23% of r²SCAN+rVV10's value."}, {"quantity": "energy of the highest saddle, from the reactants apart", "eV": {"r²SCAN+rVV10": 1.83, "CCSD(T) on a cluster": 2.19, "HSE06-D3(BJ)": 1.7, "optB88-vdW": 1.81, "rev-vdW-DF2": 1.78, "ωB97M-V": 2.14}, "agreement": "The slab's 5 methods with dispersion agree on the sign, and span 0.44 eV, or 24% of r²SCAN+rVV10's value."}, {"quantity": "reaction energy with all the products on the surface, from the reactants apart", "eV": {"r²SCAN+rVV10": -0.45, "CCSD(T) on a cluster": -0.55, "HSE06-D3(BJ)": -0.62, "optB88-vdW": -0.57, "rev-vdW-DF2": -0.47, "ωB97M-V": -0.55}, "agreement": "The slab's 5 methods with dispersion agree on the sign, and span 0.17 eV, or 38% of r²SCAN+rVV10's value."}, {"quantity": "reaction energy with the by-product in the gas, from the reactants apart", "eV": {"r²SCAN+rVV10": -0.29, "CCSD(T) on a cluster": -0.34, "HSE06-D3(BJ)": -0.39, "optB88-vdW": -0.35, "rev-vdW-DF2": -0.32, "ωB97M-V": -0.33}, "agreement": "The slab's 5 methods with dispersion agree on the sign, and span 0.10 eV, or 34% of r²SCAN+rVV10's value."}, {"quantity": "desorption energy of the by-product, which includes the surface's relaxation afterwards, with no barrier searched for", "eV": {"r²SCAN+rVV10": 0.16, "CCSD(T) on a cluster": 0.21, "HSE06-D3(BJ)": 0.23, "optB88-vdW": 0.21, "rev-vdW-DF2": 0.15, "ωB97M-V": 0.22}, "agreement": "The slab's 5 methods with dispersion agree on the sign, and span 0.08 eV, or 50% of r²SCAN+rVV10's value."}], "states": [{"state": "the saddle", "is": "a saddle", "energy_eV": 1.83, "lengths_Å": {"H73–Si85": 1.84, "Si81–Si49": 2.46, "Si49–H73": 1.85, "Si81–Si85": 2.49}, "angles_deg": {"Si49–H73–Si85": 168, "Si81–Si85–H73": 47, "H73–Si49–Si81": 47, "Si85–Si81–Si49": 96}, "imaginary_wavenumber_per_cm": 729, "bonded_neighbours_Å": {"Si49": "H73 1.85, Si48 2.35, Si41 2.38, Si52 2.41, Si81 2.46", "H73": "Si81 1.82, Si85 1.84, Si49 1.85", "Si81": "H82 1.50, H83 1.51, H84 1.51, H73 1.82, Si49 2.46, Si85 2.49", "Si85": "H87 1.48, H86 1.48, H88 1.49, H73 1.84, Si81 2.49"}, "loewdin_charges_e": {"Si49": 0.09, "H73": -0.04, "Si81": 0.37, "Si85": 0.47, "mean of all atoms": 0.04}, "gap_eV": {"r²SCAN+rVV10": 1.69, "HSE06-D3(BJ)": 2.12}, "dipole_e_Å": 0.01}, {"state": "the path's end", "is": "a minimum", "energy_eV": -0.45, "lengths_Å": {"H73–Si85": 1.48, "Si81–Si49": 2.34, "Si49–H73": 3.3, "Si81–Si85": 4.06}, "bonded_neighbours_Å": {"Si49": "Si81 2.34, Si41 2.36, Si48 2.36, Si52 2.41", "H73": "Si85 1.48", "Si81": "H84 1.49, H82 1.49, H83 1.49, Si49 2.34", "Si85": "H86 1.48, H87 1.48, H88 1.48, H73 1.48"}, "loewdin_charges_e": {"Si49": 0.0, "H73": -0.12, "Si81": 0.4, "Si85": 0.55, "mean of all atoms": 0.04}, "gap_eV": {"r²SCAN+rVV10": 1.69, "HSE06-D3(BJ)": 2.12}, "dipole_e_Å": 0.06}, {"state": "the surface after the step", "is": "a minimum", "lengths_Å": {"Si81–Si49": 2.34}, "bonded_neighbours_Å": {"Si49": "Si81 2.34, Si41 2.36, Si48 2.36, Si52 2.41", "Si81": "H82 1.49, H84 1.49, H83 1.49, Si49 2.34"}, "loewdin_charges_e": {"Si49": 0.0, "Si81": 0.41, "mean of all atoms": 0.04}, "gap_eV": {"r²SCAN+rVV10": 1.69, "HSE06-D3(BJ)": 2.12}, "band_edges_from_the_vacuum_eV": {"r²SCAN+rVV10": {"highest_filled": -5.26, "lowest_empty": -3.56}, "HSE06-D3(BJ)": {"highest_filled": -5.51, "lowest_empty": -3.38}}, "dipole_e_Å": 0.03}]}, {"sort": "scission of its Si–H bond", "equation": "Si₂H₆ → SiH₂(SiH₃)* + H*, opening one of the face's Si–Si bonds", "reacting_bonds": {"where_the_path's_search_began": "with the molecule's Si brought to a SiH bonded to three Si, and its H to a SiH bonded to three Si, across the bond between those", "bonds_to_form": ["Si81–Si49", "H82–Si52"], "bonds_to_break": ["Si81–H82", "Si49–Si52"]}, "outcome": "One saddle was found on the path.", "clusters": "A value “on a cluster” is the slab's in ωB97M-V, plus the named method's less ωB97M-V's on H20Si11, which is cut from each structure around the reacting atoms, with H on its 12 cut bonds. A gas is its own cluster. Those runs are the DFT code's, all-electron and scalar-relativistic, with the functionals in x2c-TZVPPall with added diffuse functions, and with no counterpoise correction. CCSD(T) is on restricted Hartree–Fock orbitals, with a frozen core and frozen natural orbitals, in x2c-TZVPPall, and MP2 adds the step to x2c-QZVPPall with diffuse functions, without extrapolating. Whatever the cluster leaves out, such as most of a molecule's binding by dispersion, stays the hybrid's. As a test of the cut, the change from r²SCAN+rVV10 to ωB97M-V in the barrier differs by 0.05 eV between cluster and slab, or 2% of that value.", "values": [{"quantity": "barrier, from the bound molecule to the highest saddle", "eV": {"r²SCAN+rVV10": 2.29, "HSE06-D3(BJ)": 2.26, "optB88-vdW": 2.19, "rev-vdW-DF2": 2.16, "ωB97M-V": 2.43}, "agreement": "The slab's 5 methods with dispersion span 0.27 eV, or 12% of r²SCAN+rVV10's value."}, {"quantity": "energy of the highest saddle, from the reactants apart", "eV": {"r²SCAN+rVV10": 1.95, "CCSD(T) on a cluster": 2.04, "HSE06-D3(BJ)": 1.73, "optB88-vdW": 1.73, "rev-vdW-DF2": 1.8, "ωB97M-V": 1.93}, "agreement": "The slab's 5 methods with dispersion agree on the sign, and span 0.22 eV, or 11% of r²SCAN+rVV10's value."}, {"quantity": "reaction energy with all the products on the surface, from the reactants apart", "eV": {"r²SCAN+rVV10": -0.37, "CCSD(T) on a cluster": -0.44, "HSE06-D3(BJ)": -0.54, "optB88-vdW": -0.5, "rev-vdW-DF2": -0.37, "ωB97M-V": -0.45}, "agreement": "The slab's 5 methods with dispersion agree on the sign, and span 0.17 eV, or 46% of r²SCAN+rVV10's value."}], "states": [{"state": "the saddle", "is": "a saddle", "energy_eV": 1.95, "lengths_Å": {"Si81–Si49": 3.3, "H82–Si52": 1.68, "Si81–H82": 1.57, "Si49–Si52": 3.49}, "angles_deg": {"H82–Si81–Si49": 72, "Si52–Si49–Si81": 50, "Si81–H82–Si52": 125, "Si49–Si52–H82": 66}, "imaginary_wavenumber_per_cm": 159, "bonded_neighbours_Å": {"Si49": "H73 1.51, Si48 2.35, Si41 2.35", "Si52": "H76 1.50, H82 1.68, Si44 2.33, Si43 2.34, Si81 2.89", "Si81": "H84 1.47, H83 1.50, H82 1.57, Si85 2.33, Si52 2.89", "H82": "Si81 1.57, Si52 1.68"}, "loewdin_charges_e": {"Si49": -0.22, "Si52": 0.37, "Si81": 0.51, "H82": -0.06, "mean of all atoms": 0.04}, "gap_eV": {"r²SCAN+rVV10": 1.27, "HSE06-D3(BJ)": 1.7}, "dipole_e_Å": 0.31}, {"state": "the path's end", "is": "a minimum", "energy_eV": -0.37, "lengths_Å": {"Si81–Si49": 2.35, "H82–Si52": 1.49, "Si81–H82": 2.66, "Si49–Si52": 4.15}, "bonded_neighbours_Å": {"Si49": "H73 1.50, Si81 2.35, Si41 2.35, Si48 2.36", "Si52": "H82 1.49, H76 1.49, Si43 2.34, Si44 2.35", "Si81": "H83 1.49, H84 1.49, Si85 2.34, Si49 2.35", "H82": "Si52 1.49"}, "loewdin_charges_e": {"Si49": 0.11, "Si52": 0.27, "Si81": 0.25, "H82": -0.08, "mean of all atoms": 0.04}, "gap_eV": {"r²SCAN+rVV10": 1.75, "HSE06-D3(BJ)": 2.18}, "dipole_e_Å": 0.05}]}], "other_sorts_that_were_searched": [{"sort": "exchange of its H with the face's Si–H", "equation": "Si–H* + Si₂H₆ → Si–SiH₂(SiH₃)* + H₂", "outcome": "The potential ranked it behind those above, so DFT didn't follow it."}, {"sort": "scission of its Si–SiH₃ bond", "equation": "Si₂H₆ → SiH₃* + SiH₃*", "outcome": "The potential ranked it behind those above, so DFT didn't follow it."}], "rates": {"about": "Rates are by transition-state theory, from each named method's energies on r²SCAN+rVV10's structures, with a value for each temperature. The spread is the range of the methods' logarithms. rev-vdW-DF2 and optB88-vdW are close kin, so their agreement shows little. Gases are ideal, with their translation, rigid rotation, symmetry number and spin. Calculated vibrations are r²SCAN+rVV10's harmonic ones, of the whole molecule and of the surface's light atoms that it engages. A small imaginary one counts as real, and any under 50 cm⁻¹ is raised to that. Estimated vibrations come from a rule of ours, which turns a gas's rigid motions into soft vibrations and is fitted to calculated ones, so their prefactors are only typical ones. On 919 calculated states, most of them outside that fit, it misses the free energy's thermal part by 12% on average (about 13-fold in a rate at 280 °C), and by far more with bulky ligands, so it's shifted to match a like calculated state where there is one. Every site is taken to cover 0.2 nm², to match the calculated one, to ignore its neighbours and to trap each molecule that strikes it while it's empty. Desorption follows from that by detailed balance. “At once” marks a constant over kT/h, about 10¹³ s⁻¹, where this theory fails and no spread is given. A reaction's rate is how fast an unreacted site is converted for good, if that were its only reaction. A product can fall back until its by-product leaves, or until a further step uses it up, which is assumed to take a second. Only the time that a site spends unreacted is counted, so a rate can exceed that step's. The rate includes the wait for a molecule, so it can't exceed the collisions, and methods that all reach that limit may still differ on the barrier. Tunnelling, other conformers and a weakly bound molecule's free gliding are left out, so the spread isn't the whole error. These are single steps on an ideal face, and not rates of growth.", "celsius": [150, 250, 350, 450], "gas_pressure_Pa": 10, "log10_collisions_with_a_site_per_second": [4.5, 4.5, 4.4, 4.4], "the_whole_molecule": {"vibrations": "calculated", "entropy_of_adsorption_J_per_mol_K_at_250_C_and_1_bar": -141, "desorption": {"log10_rate_constant_per_second": {"r²SCAN+rVV10": [12.8, "at once", "at once", "at once"], "rev-vdW-DF2": [12.6, "at once", "at once", "at once"], "optB88-vdW": [11.4, 12.2, 12.7, 13.1], "HSE06-D3(BJ)": [10.5, 11.5, 12.1, 12.6], "ωB97M-V": [11.0, 11.9, 12.5, 12.9], "spread": [2.3, null, null, null]}}, "log10_share_of_sites_taken_if_it_did_not_react": {"r²SCAN+rVV10": [-8.3, -8.9, -9.3, -9.5], "rev-vdW-DF2": [-8.1, -8.8, -9.2, -9.4], "optB88-vdW": [-6.9, -7.8, -8.3, -8.7], "HSE06-D3(BJ)": [-6.0, -7.0, -7.7, -8.2], "ωB97M-V": [-6.5, -7.4, -8.0, -8.5], "spread": [2.3, 1.9, 1.6, 1.3]}}, "reactions": [{"equation": "Si–H* + Si₂H₆ → Si–SiH₃* + SiH₄", "vibrations": "calculated", "over_its_transition_state_from_the_bound_molecule": {"log10_prefactor_per_second_at_250_C": 12.4, "arrhenius_activation_energy_eV_at_250_C": {"r²SCAN+rVV10": 2.12, "rev-vdW-DF2": 2.08, "optB88-vdW": 2.21, "HSE06-D3(BJ)": 2.18, "ωB97M-V": 2.58}, "log10_rate_constant_per_second": {"r²SCAN+rVV10": [-12.8, -8.0, -4.7, -2.3], "rev-vdW-DF2": [-12.3, -7.6, -4.4, -2.1], "optB88-vdW": [-13.9, -8.9, -5.4, -3.0], "HSE06-D3(BJ)": [-13.5, -8.6, -5.2, -2.8], "ωB97M-V": [-18.3, -12.4, -8.4, -5.5], "spread": [6.0, 4.8, 4.0, 3.4]}}, "log10_reverse_rate_constant_per_second": {"r²SCAN+rVV10": [-15.2, -10.1, -6.7, -4.3], "rev-vdW-DF2": [-14.8, -9.9, -6.5, -4.1], "optB88-vdW": [-16.3, -11.1, -7.5, -4.9], "HSE06-D3(BJ)": [-15.6, -10.5, -7.0, -4.5], "ωB97M-V": [-20.0, -14.1, -10.0, -7.1], "spread": [5.2, 4.2, 3.5, 3.0]}, "desorption_of_its_by_product": {"log10_rate_constant_per_second": {"r²SCAN+rVV10": ["at once", "at once", "at once", "at once"], "rev-vdW-DF2": ["at once", "at once", "at once", "at once"], "optB88-vdW": [12.9, "at once", "at once", "at once"], "HSE06-D3(BJ)": [12.7, 13.0, "at once", "at once"], "ωB97M-V": [12.8, "at once", "at once", "at once"]}}, "log10_chance_that_a_colliding_molecule_reacts_before_it_leaves": {"r²SCAN+rVV10": [-25.6, -21.3, -18.4, -16.3], "rev-vdW-DF2": [-25.0, -20.8, -18.0, -15.9], "optB88-vdW": [-25.3, -21.1, -18.2, -16.1], "HSE06-D3(BJ)": [-24.1, -20.1, -17.3, -15.3], "ωB97M-V": [-29.2, -24.3, -20.9, -18.4], "spread": [5.1, 4.2, 3.6, 3.1]}, "log10_rate_per_site_per_second_if_it_were_the_only_reaction": {"r²SCAN+rVV10": [-21.1, -16.9, -14.0, -11.9], "rev-vdW-DF2": [-20.5, -16.4, -13.5, -11.5], "optB88-vdW": [-20.8, -16.6, -13.8, -11.7], "HSE06-D3(BJ)": [-19.5, -15.6, -12.9, -10.9], "ωB97M-V": [-24.7, -19.8, -16.4, -14.0], "spread": [5.2, 4.2, 3.5, 3.1]}}, {"equation": "Si–H* + Si₂H₆ → Si–SiH₃* + SiH₄", "vibrations": "calculated and estimated", "over_its_transition_state_from_the_bound_molecule": {"log10_prefactor_per_second_at_250_C": 12.4, "log10_rate_constant_per_second": {"r²SCAN+rVV10": [-12.8, -8.0, -4.7, -2.3], "rev-vdW-DF2": [-12.3, -7.6, -4.4, -2.1], "optB88-vdW": [-13.9, -8.9, -5.5, -3.0], "HSE06-D3(BJ)": [-13.5, -8.6, -5.2, -2.8], "ωB97M-V": [-18.3, -12.4, -8.4, -5.5], "spread": [6.0, 4.8, 4.0, 3.4]}}, "log10_rate_per_site_per_second_if_it_were_the_only_reaction": {"r²SCAN+rVV10": [-21.1, -16.9, -14.0, -11.9], "rev-vdW-DF2": [-20.5, -16.4, -13.5, -11.5], "optB88-vdW": [-20.8, -16.6, -13.8, -11.7], "HSE06-D3(BJ)": [-19.5, -15.6, -12.9, -10.9], "ωB97M-V": [-24.7, -19.8, -16.4, -14.0], "spread": [5.2, 4.2, 3.5, 3.1]}}, {"equation": "Si₂H₆ → SiH₂(SiH₃)* + H*, opening one of the face's Si–Si bonds", "vibrations": "calculated and estimated", "over_its_transition_state_from_the_bound_molecule": {"log10_prefactor_per_second_at_250_C": 12.9, "log10_rate_constant_per_second": {"r²SCAN+rVV10": [-14.1, -8.9, -5.4, -2.9], "rev-vdW-DF2": [-12.5, -7.6, -4.3, -1.9], "optB88-vdW": [-12.9, -7.9, -4.6, -2.2], "HSE06-D3(BJ)": [-13.7, -8.6, -5.2, -2.7], "ωB97M-V": [-15.7, -10.2, -6.5, -3.8], "spread": [3.2, 2.6, 2.2, 1.9]}}, "log10_rate_per_site_per_second_if_it_were_the_only_reaction": {"r²SCAN+rVV10": [-22.4, -17.8, -14.7, -12.4], "rev-vdW-DF2": [-20.6, -16.4, -13.5, -11.4], "optB88-vdW": [-19.7, -15.7, -12.9, -10.9], "HSE06-D3(BJ)": [-19.7, -15.6, -12.9, -10.8], "ωB97M-V": [-22.1, -17.6, -14.5, -12.3], "spread": [2.7, 2.2, 1.8, 1.6]}}]}, "run_times": ["placing of the adsorbate's starts, by geometry alone: 2 s on 4 vCPUs (Intel Xeon).", "relaxations with a learned potential, and not DFT, 2 runs (88 atoms): 1 to 43 s each on one shared H100.", "anneals by molecular dynamics, and relaxations with a learned potential, and not DFT, 4 runs (83 to 88 atoms): 25 to 81 s each on one shared H100.", "search for poses with the learned potential PET-MAD-S 1.6.0 and D3 (88 atoms): 841 s on 16 vCPUs (Intel Xeon).", "r²SCAN+rVV10 relaxation, with the learned potential PET-MAD choosing the steps, 14 runs (80 to 88 atoms): 29 to 168 s each on 16 vCPUs (AMD EPYC, Intel Xeon).", "r²SCAN+rVV10 single point, with a search for lower electronic states, 18 runs (80 to 88 atoms): 46 to 159 s each on 16 vCPUs (AMD EPYC, Intel Xeon).", "r²SCAN+rVV10 relaxation of a molecule in the DFT code, with the learned potential PET-MAD choosing the steps, 3 runs (5 to 8 atoms): 16 to 23 s each on 8 vCPUs (AMD EPYC).", "r²SCAN+rVV10 single point of a molecule in the DFT code, with a search for lower electronic states, 3 runs (5 to 8 atoms): 18 to 57 s each on 8 vCPUs (AMD EPYC, Intel Xeon).", "search for the step's paths with the learned potential PET-MAD and D3(BJ), 5 runs (88 atoms): 1,860 to 3,657 s each on 16 vCPUs (AMD EPYC, Intel Xeon).", "first guesses at the step's saddles with the learned potential PET-MAD and D3(BJ), 5 runs (88 atoms): 259 to 315 s each on 16 vCPUs (AMD EPYC, Intel Xeon).", "searches for saddles and their ends with a learned potential, and not DFT, 15 runs (88 atoms): 8 to 276 s each on one shared H100.", "turning groups about their bonds, with no energies, 5 runs: 2 to 3 s each on 4 vCPUs (AMD EPYC).", "checks of the proposed structures with the learned potential PET-MAD and D3(BJ), 5 runs (88 atoms): 66 to 135 s each on 8 vCPUs (AMD EPYC).", "r²SCAN+rVV10 search for saddles and their ends in the DFT code, with the learned potential PET-MAD choosing the steps, 3 runs (88 atoms): 525 to 772 s each on 32 vCPUs (AMD EPYC).", "rev-vdW-DF2 single point of a molecule in the DFT code, with a search for lower electronic states, 3 runs (5 to 8 atoms): 16 to 28 s each on 8 vCPUs (AMD EPYC, Intel Xeon).", "optB88-vdW single point of a molecule in the DFT code, with a search for lower electronic states, 3 runs (5 to 8 atoms): 16 to 30 s each on 8 vCPUs (AMD EPYC, Intel Xeon).", "HSE06-D3(BJ) single point of a molecule in the DFT code, with a search for lower electronic states, 3 runs (5 to 8 atoms): 20 to 38 s each on 8 vCPUs (Intel Xeon).", "ωB97M-V single point of a molecule in the DFT code, with a search for lower electronic states, 3 runs (5 to 8 atoms): 81 to 198 s each on 8 vCPUs (Intel Xeon).", "rev-vdW-DF2 single point, with a search for lower electronic states, 2 runs (80 to 88 atoms): 31 to 69 s each on 16 vCPUs (AMD EPYC, Intel Xeon).", "optB88-vdW single point, with a search for lower electronic states, 2 runs (80 to 88 atoms): 44 to 46 s each on 16 vCPUs (AMD EPYC).", "HSE06-D3(BJ) single point, with a search for lower electronic states (80 atoms): 17 s on one H200.", "ωB97M-V single point, with a search for lower electronic states (80 atoms): 43 s on one H200.", "rev-vdW-DF2 single points on 3 structures in the DFT code, with a search for lower electronic states (88 atoms): 127 s on 16 vCPUs (AMD EPYC).", "optB88-vdW single points on 3 structures in the DFT code, with a search for lower electronic states (88 atoms): 467 s on 16 vCPUs (Intel Xeon).", "HSE06-D3(BJ) single points on 3 structures in the DFT code, with a search for lower electronic states (88 atoms): 710 s on 16 vCPUs (AMD EPYC).", "ωB97M-V single points on 3 structures in the DFT code, with a search for lower electronic states (88 atoms): 4,008 s on 16 vCPUs (AMD EPYC).", "rev-vdW-DF2 single points on 4 structures in the DFT code, with a search for lower electronic states, 2 runs (88 atoms): 150 to 153 s each on 16 vCPUs (AMD EPYC).", "optB88-vdW single points on 4 structures in the DFT code, with a search for lower electronic states, 2 runs (88 atoms): 158 to 213 s each on 16 vCPUs (AMD EPYC, Intel Xeon).", "HSE06-D3(BJ) single points on 4 structures in the DFT code, with a search for lower electronic states, 2 runs (88 atoms): 932 to 1,313 s each on 16 vCPUs (AMD EPYC).", "ωB97M-V single points on 4 structures in the DFT code, with a search for lower electronic states, 2 runs (88 atoms): 3,288 to 4,111 s each on 16 vCPUs (AMD EPYC).", "r²SCAN+rVV10 force constants by finite differences in the DFT code, 9 runs (80 to 88 atoms): 96 to 2,115 s each on 16 vCPUs (AMD EPYC, Intel Xeon).", "r²SCAN+rVV10 force constants by finite differences in the DFT code, 2 runs (5 to 8 atoms): 207 to 253 s each on 8 vCPUs (AMD EPYC, Intel Xeon).", "HSE06-D3(BJ) single point, with a search for lower electronic states (88 atoms): 355 s on 16 vCPUs (Intel Xeon).", "ωB97M-V single point, with a search for lower electronic states (88 atoms): 998 s on 16 vCPUs (AMD EPYC).", "single points of a molecule or a capped cluster in HSE06-D3(BJ), ωB97M-V, r²SCAN+rVV10, in a triple-zeta basis, in the DFT code, 17 runs (5 to 31 atoms): 4 to 94 s each on 8 vCPUs (AMD EPYC, Intel Xeon).", "CCSD(T) of a molecule or a capped cluster in a triple-zeta basis, with MP2 in a quadruple-zeta one, in the DFT code, 7 runs (5 to 17 atoms): 4 to 289 s each on 8 vCPUs (AMD EPYC, Intel Xeon).", "CCSD(T) of a molecule or a capped cluster in a triple-zeta basis, with MP2 in a quadruple-zeta one, in the DFT code, 6 runs (22 atoms): 70 to 457 s each on 16 vCPUs (AMD EPYC, Intel Xeon).", "CCSD(T) of a molecule or a capped cluster in a triple-zeta basis, with MP2 in a quadruple-zeta one, in the DFT code, 4 runs (23 to 31 atoms): 69 to 288 s each on 32 vCPUs (AMD EPYC, Intel Xeon)."]}